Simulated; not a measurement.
{"formula": "Ni4RhZn5", "space_group": "P4/mmm", "property": "Bader charges", "method": {"name": "r²SCAN, with Bader's analysis of the density", "program": "our DFT code", "known_error": "In our tests on over 100 crystals, our DFT code's and VASP's mean charges of an element differed by 0.01 e in the median, and by about 0.3 e at most, in perchlorates, where our DFT code's match a calculation with all the electrons."}, "notes": ["Sites are numbered by element in the order of the structure's list, and are given only where an element's atoms differ by 0.05 e or more.", "A Bader charge is not an oxidation state: in a salt it's usually smaller, and in an alloy it also counts how the atoms share the space.", "Our own script averages the atoms' charges, and gives any maximum of the density on a bond between two like atoms of a non-metal or metalloid to those atoms.", "Electrons between the atoms, as in an electride, count as an atom's unless the density has a maximum there."], "structure": {"cell": {"a": 2.917, "c": 14.007}, "sites": [["Ni", "2g", 0, 0, 0.2081], ["Ni", "2g", 0, 0, 0.4026], ["Rh", "1a", 0, 0, 0], ["Zn", "1d", 0.5, 0.5, 0.5], ["Zn", "2h", 0.5, 0.5, 0.1083], ["Zn", "2h", 0.5, 0.5, 0.3047]], "relaxed_in": "r²SCAN", "starting_structure": "a calculated one from the Alexandria database"}, "values": {"mean_charges_e": {"Ni": -0.22, "Rh": -0.52, "Zn": 0.28}, "charges_of_unlike_sites_e": {"Zn1": 0.23, "Zn2": 0.35, "Zn3": 0.23}, "mean_basin_volumes_Å3": {"Ni": 12.1, "Rh": 15.9, "Zn": 11.0}}, "ground_state": {"method": "r²SCAN", "program": "our DFT code", "energy_above_hull_meV_per_atom": 9, "magnetic_order": "none"}, "run_times": {"this_property": ["Our DFT code, r²SCAN single point with Bader charges (10 atoms, 864 k-points): 36 s on 4 vCPUs (AMD EPYC)."]}}